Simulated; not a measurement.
{"series": "Selective deposition: each inhibitor on bare Cu(110)", "what_changes": "the inhibitor", "about": "These values are gathered from the members' own records, and the series may have further members that aren't given here. A pair of members is compared in the methods that have both. The methods disagree on it if two put it in opposite orders, each by more than any stated margin, and it's otherwise too close to tell if one is within that margin. Signs are counted likewise. A percentage is null where the mean size is within the margin. Agreement between methods doesn't show that they're right.", "quantities": [{"quantity": "the whole molecule's adsorption energy, in eV", "methods_and_checks": ["Plane-wave PAW DFT on slabs in the DFT code. Learned potentials proposed the structures, r²SCAN+rVV10 converged them, and any other method is a single point on those. Energies have no zero-point terms. The fastest of the searched reactions is taken for each member, by transition-state theory at 250 °C and 10 Pa, so its sort can change along the series. No rate can exceed the gas's collisions with a site. A star marks what is bound to the surface, and an amorphous face is one small patch, whose sites may not be typical. A product can fall back until its by-product leaves, or until a further step uses it up, which is assumed to take a second. An H atom that splits off an arriving molecule on a metal is assumed not to return. This method's transition states missed our check against measurements: r²SCAN+rVV10 put 18 of 19, mostly of small molecules on silicon and metals, lower against the gas than experiments do, and was off by 0.38 eV on average (76% of their mean size, or 3.7 decades in a rate at 250 °C), and rev-vdW-DF2 by 0.30 eV (59%). A second check judged r²SCAN+rVV10's mean errors by pass marks that we fixed beforehand. Its measurements are mostly of small molecules, and its desorptions mostly of weakly bound ones, near 200 K. The 55 free-energy barriers to desorption from metals were 22% off, mostly too high, which passes, but is no better than guessing one value for all (rev-vdW-DF2 was 30% off, mostly too low, and misses). Without Au and Ag r²SCAN+rVV10's error is 32%, which would miss. The 31 on bare oxides and graphite were 18% off, which passes (rev-vdW-DF2 was 29% off, and misses). The 20 prefactors of desorption were 1.5 decades off, mostly too high, which only just passes, but is no better than guessing one value for all. The 16 free-energy barriers to a first reaction on metals were 26% off, mostly too low, which misses (rev-vdW-DF2 was 26% off, mostly too low, and misses). The 14 free-energy barriers to a layer's decomposition on metals were 51% off, mostly too high, which misses, and is no better than guessing one value for all (rev-vdW-DF2 was 50% off, and misses). The worst was four times too high, in a perfect layer that left its fragments no free site, and 3 more layers gave no value. The 10 chances that a precursor reacts at a collision were 4.2 decades off, too high in 8, which misses, and is no better than guessing one value for all (rev-vdW-DF2 was 4.0 decades off, too high in 8, and misses). About half of those references are our estimates from the dose that saturates a face, whereas the calculation is for its best site. The 12 chances that H₂ or CH₄ reacts at a collision with a metal were 1.6 decades off, too high in 12, which passes (rev-vdW-DF2 was 1.0 decades off, too high in 10, and passes). The 43 full layers' densities were 27% off, which misses. On metals the outcome was right for 42 of 43 molecules that react on heating, and 18 of 27 that leave whole, which misses. Another 5 of its slowest cases hadn't ended. No rate was checked for a precursor of Mo, Ru or Hf, on a native oxide, or for any precursor on a layer. These are calculated steps on ideal slabs, and no forecast of whether or where a film grows, even where the methods agree. A rule that we built on such steps called 22 of 50 published cases of selective deposition rightly (44%), where always saying “no selectivity” gets 25."], "members": [{"member": "BuSH [butanethiol]", "r²SCAN+rVV10": -1.38, "rev-vdW-DF2": -1.06, "optB88-vdW": -1.1}, {"member": "SiMe₃(NMe₂) [(dimethylamino)trimethylsilane]", "r²SCAN+rVV10": -1.29, "rev-vdW-DF2": -0.92, "optB88-vdW": -1.04}, {"member": "aniline", "r²SCAN+rVV10": -1.7, "rev-vdW-DF2": -1.22, "optB88-vdW": -1.23}], "agreement": {"margin": 0.03, "all methods": {"on_each_member's_sign": {"agree": 3, "disagree": 0}, "on_each_pair's_order": {"agree": 3, "disagree": 0}}, "rev-vdW-DF2 against r²SCAN+rVV10": {"on_each_member's_sign": {"agree": 3, "disagree": 0}, "on_each_pair's_order": {"agree": 3, "disagree": 0}, "mean_difference": 0.39, "mean_absolute_difference_as_percent_of_the_mean_size": 26.8, "mean_absolute_difference_in_changes_between_members_as_percent_of_their_mean_size": 39.0}, "optB88-vdW against r²SCAN+rVV10": {"on_each_member's_sign": {"agree": 3, "disagree": 0}, "on_each_pair's_order": {"agree": 3, "disagree": 0}, "mean_difference": 0.333, "mean_absolute_difference_as_percent_of_the_mean_size": 22.9, "mean_absolute_difference_in_changes_between_members_as_percent_of_their_mean_size": 53.7}}}, {"quantity": "the energy of the fastest reaction's top, from the reactants, in eV", "methods_and_checks": ["Plane-wave PAW DFT on slabs in the DFT code. Learned potentials proposed the structures, r²SCAN+rVV10 converged them, and any other method is a single point on those. Energies have no zero-point terms. The fastest of the searched reactions is taken for each member, by transition-state theory at 250 °C and 10 Pa, so its sort can change along the series. No rate can exceed the gas's collisions with a site. A star marks what is bound to the surface, and an amorphous face is one small patch, whose sites may not be typical. A product can fall back until its by-product leaves, or until a further step uses it up, which is assumed to take a second. An H atom that splits off an arriving molecule on a metal is assumed not to return. This method's transition states missed our check against measurements: r²SCAN+rVV10 put 18 of 19, mostly of small molecules on silicon and metals, lower against the gas than experiments do, and was off by 0.38 eV on average (76% of their mean size, or 3.7 decades in a rate at 250 °C), and rev-vdW-DF2 by 0.30 eV (59%). A second check judged r²SCAN+rVV10's mean errors by pass marks that we fixed beforehand. Its measurements are mostly of small molecules, and its desorptions mostly of weakly bound ones, near 200 K. The 55 free-energy barriers to desorption from metals were 22% off, mostly too high, which passes, but is no better than guessing one value for all (rev-vdW-DF2 was 30% off, mostly too low, and misses). Without Au and Ag r²SCAN+rVV10's error is 32%, which would miss. The 31 on bare oxides and graphite were 18% off, which passes (rev-vdW-DF2 was 29% off, and misses). The 20 prefactors of desorption were 1.5 decades off, mostly too high, which only just passes, but is no better than guessing one value for all. The 16 free-energy barriers to a first reaction on metals were 26% off, mostly too low, which misses (rev-vdW-DF2 was 26% off, mostly too low, and misses). The 14 free-energy barriers to a layer's decomposition on metals were 51% off, mostly too high, which misses, and is no better than guessing one value for all (rev-vdW-DF2 was 50% off, and misses). The worst was four times too high, in a perfect layer that left its fragments no free site, and 3 more layers gave no value. The 10 chances that a precursor reacts at a collision were 4.2 decades off, too high in 8, which misses, and is no better than guessing one value for all (rev-vdW-DF2 was 4.0 decades off, too high in 8, and misses). About half of those references are our estimates from the dose that saturates a face, whereas the calculation is for its best site. The 12 chances that H₂ or CH₄ reacts at a collision with a metal were 1.6 decades off, too high in 12, which passes (rev-vdW-DF2 was 1.0 decades off, too high in 10, and passes). The 43 full layers' densities were 27% off, which misses. On metals the outcome was right for 42 of 43 molecules that react on heating, and 18 of 27 that leave whole, which misses. Another 5 of its slowest cases hadn't ended. No rate was checked for a precursor of Mo, Ru or Hf, on a native oxide, or for any precursor on a layer. These are calculated steps on ideal slabs, and no forecast of whether or where a film grows, even where the methods agree. A rule that we built on such steps called 22 of 50 published cases of selective deposition rightly (44%), where always saying “no selectivity” gets 25."], "members": [{"member": "BuSH [butanethiol]", "note": "BuSH → SBu* + H*, by S–H scission.", "r²SCAN+rVV10": -1.11, "rev-vdW-DF2": -0.76, "optB88-vdW": -0.77}, {"member": "SiMe₃(NMe₂) [(dimethylamino)trimethylsilane]", "note": "SiMe₃(NMe₂) → C₅H₁₄NSi* + H*, by C–H scission.", "r²SCAN+rVV10": -0.31, "rev-vdW-DF2": 0.13, "optB88-vdW": 0.12}, {"member": "aniline", "note": "aniline → NHPh* + H*, by N–H scission.", "r²SCAN+rVV10": -0.48, "rev-vdW-DF2": 0.03, "optB88-vdW": 0.1}], "agreement": {"margin": 0.03, "all methods": {"on_each_member's_sign": {"agree": 1, "disagree": 2}, "on_each_pair's_order": {"agree": 2, "disagree": 0, "too_close_to_tell": 1}}, "rev-vdW-DF2 against r²SCAN+rVV10": {"on_each_member's_sign": {"agree": 1, "disagree": 1, "too_close_to_tell": 1}, "on_each_pair's_order": {"agree": 3, "disagree": 0}, "mean_difference": 0.433, "mean_absolute_difference_as_percent_of_the_mean_size": 68.4, "mean_absolute_difference_in_changes_between_members_as_percent_of_their_mean_size": 20.0}, "optB88-vdW against r²SCAN+rVV10": {"on_each_member's_sign": {"agree": 1, "disagree": 2}, "on_each_pair's_order": {"agree": 2, "disagree": 0, "too_close_to_tell": 1}, "mean_difference": 0.45, "mean_absolute_difference_as_percent_of_the_mean_size": 71.1, "mean_absolute_difference_in_changes_between_members_as_percent_of_their_mean_size": 30.0}}}, {"quantity": "the fastest reaction's barrier from the bound molecule, in eV", "methods_and_checks": ["Plane-wave PAW DFT on slabs in the DFT code. Learned potentials proposed the structures, r²SCAN+rVV10 converged them, and any other method is a single point on those. Energies have no zero-point terms. The fastest of the searched reactions is taken for each member, by transition-state theory at 250 °C and 10 Pa, so its sort can change along the series. No rate can exceed the gas's collisions with a site. A star marks what is bound to the surface, and an amorphous face is one small patch, whose sites may not be typical. A product can fall back until its by-product leaves, or until a further step uses it up, which is assumed to take a second. An H atom that splits off an arriving molecule on a metal is assumed not to return. This method's transition states missed our check against measurements: r²SCAN+rVV10 put 18 of 19, mostly of small molecules on silicon and metals, lower against the gas than experiments do, and was off by 0.38 eV on average (76% of their mean size, or 3.7 decades in a rate at 250 °C), and rev-vdW-DF2 by 0.30 eV (59%). A second check judged r²SCAN+rVV10's mean errors by pass marks that we fixed beforehand. Its measurements are mostly of small molecules, and its desorptions mostly of weakly bound ones, near 200 K. The 55 free-energy barriers to desorption from metals were 22% off, mostly too high, which passes, but is no better than guessing one value for all (rev-vdW-DF2 was 30% off, mostly too low, and misses). Without Au and Ag r²SCAN+rVV10's error is 32%, which would miss. The 31 on bare oxides and graphite were 18% off, which passes (rev-vdW-DF2 was 29% off, and misses). The 20 prefactors of desorption were 1.5 decades off, mostly too high, which only just passes, but is no better than guessing one value for all. The 16 free-energy barriers to a first reaction on metals were 26% off, mostly too low, which misses (rev-vdW-DF2 was 26% off, mostly too low, and misses). The 14 free-energy barriers to a layer's decomposition on metals were 51% off, mostly too high, which misses, and is no better than guessing one value for all (rev-vdW-DF2 was 50% off, and misses). The worst was four times too high, in a perfect layer that left its fragments no free site, and 3 more layers gave no value. The 10 chances that a precursor reacts at a collision were 4.2 decades off, too high in 8, which misses, and is no better than guessing one value for all (rev-vdW-DF2 was 4.0 decades off, too high in 8, and misses). About half of those references are our estimates from the dose that saturates a face, whereas the calculation is for its best site. The 12 chances that H₂ or CH₄ reacts at a collision with a metal were 1.6 decades off, too high in 12, which passes (rev-vdW-DF2 was 1.0 decades off, too high in 10, and passes). The 43 full layers' densities were 27% off, which misses. On metals the outcome was right for 42 of 43 molecules that react on heating, and 18 of 27 that leave whole, which misses. Another 5 of its slowest cases hadn't ended. No rate was checked for a precursor of Mo, Ru or Hf, on a native oxide, or for any precursor on a layer. These are calculated steps on ideal slabs, and no forecast of whether or where a film grows, even where the methods agree. A rule that we built on such steps called 22 of 50 published cases of selective deposition rightly (44%), where always saying “no selectivity” gets 25."], "members": [{"member": "BuSH [butanethiol]", "note": "BuSH → SBu* + H*, by S–H scission.", "r²SCAN+rVV10": 0.27, "rev-vdW-DF2": 0.3, "optB88-vdW": 0.33}, {"member": "SiMe₃(NMe₂) [(dimethylamino)trimethylsilane]", "note": "SiMe₃(NMe₂) → C₅H₁₄NSi* + H*, by C–H scission.", "r²SCAN+rVV10": 0.98, "rev-vdW-DF2": 1.05, "optB88-vdW": 1.15}, {"member": "aniline", "note": "aniline → NHPh* + H*, by N–H scission.", "r²SCAN+rVV10": 1.22, "rev-vdW-DF2": 1.25, "optB88-vdW": 1.33}], "agreement": {"margin": 0.03, "all methods": {"on_each_member's_sign": {"agree": 3, "disagree": 0}, "on_each_pair's_order": {"agree": 3, "disagree": 0}}, "rev-vdW-DF2 against r²SCAN+rVV10": {"on_each_member's_sign": {"agree": 3, "disagree": 0}, "on_each_pair's_order": {"agree": 3, "disagree": 0}, "mean_difference": 0.0433, "mean_absolute_difference_as_percent_of_the_mean_size": 5.3, "mean_absolute_difference_in_changes_between_members_as_percent_of_their_mean_size": 4.2}, "optB88-vdW against r²SCAN+rVV10": {"on_each_member's_sign": {"agree": 3, "disagree": 0}, "on_each_pair's_order": {"agree": 3, "disagree": 0}, "mean_difference": 0.113, "mean_absolute_difference_as_percent_of_the_mean_size": 13.8, "mean_absolute_difference_in_changes_between_members_as_percent_of_their_mean_size": 11.6}}}, {"quantity": "the fastest reaction's effective free-energy barrier G at 250 °C and 10 Pa, in eV, such that its rate for a site is (kT/h) exp(−G/kT)", "methods_and_checks": ["Plane-wave PAW DFT on slabs in the DFT code. Learned potentials proposed the structures, r²SCAN+rVV10 converged them, and any other method is a single point on those. Energies have no zero-point terms. The fastest of the searched reactions is taken for each member, by transition-state theory at 250 °C and 10 Pa, so its sort can change along the series. No rate can exceed the gas's collisions with a site. A star marks what is bound to the surface, and an amorphous face is one small patch, whose sites may not be typical. A product can fall back until its by-product leaves, or until a further step uses it up, which is assumed to take a second. An H atom that splits off an arriving molecule on a metal is assumed not to return. This method's transition states missed our check against measurements: r²SCAN+rVV10 put 18 of 19, mostly of small molecules on silicon and metals, lower against the gas than experiments do, and was off by 0.38 eV on average (76% of their mean size, or 3.7 decades in a rate at 250 °C), and rev-vdW-DF2 by 0.30 eV (59%). A second check judged r²SCAN+rVV10's mean errors by pass marks that we fixed beforehand. Its measurements are mostly of small molecules, and its desorptions mostly of weakly bound ones, near 200 K. The 55 free-energy barriers to desorption from metals were 22% off, mostly too high, which passes, but is no better than guessing one value for all (rev-vdW-DF2 was 30% off, mostly too low, and misses). Without Au and Ag r²SCAN+rVV10's error is 32%, which would miss. The 31 on bare oxides and graphite were 18% off, which passes (rev-vdW-DF2 was 29% off, and misses). The 20 prefactors of desorption were 1.5 decades off, mostly too high, which only just passes, but is no better than guessing one value for all. The 16 free-energy barriers to a first reaction on metals were 26% off, mostly too low, which misses (rev-vdW-DF2 was 26% off, mostly too low, and misses). The 14 free-energy barriers to a layer's decomposition on metals were 51% off, mostly too high, which misses, and is no better than guessing one value for all (rev-vdW-DF2 was 50% off, and misses). The worst was four times too high, in a perfect layer that left its fragments no free site, and 3 more layers gave no value. The 10 chances that a precursor reacts at a collision were 4.2 decades off, too high in 8, which misses, and is no better than guessing one value for all (rev-vdW-DF2 was 4.0 decades off, too high in 8, and misses). About half of those references are our estimates from the dose that saturates a face, whereas the calculation is for its best site. The 12 chances that H₂ or CH₄ reacts at a collision with a metal were 1.6 decades off, too high in 12, which passes (rev-vdW-DF2 was 1.0 decades off, too high in 10, and passes). The 43 full layers' densities were 27% off, which misses. On metals the outcome was right for 42 of 43 molecules that react on heating, and 18 of 27 that leave whole, which misses. Another 5 of its slowest cases hadn't ended. No rate was checked for a precursor of Mo, Ru or Hf, on a native oxide, or for any precursor on a layer. These are calculated steps on ideal slabs, and no forecast of whether or where a film grows, even where the methods agree. A rule that we built on such steps called 22 of 50 published cases of selective deposition rightly (44%), where always saying “no selectivity” gets 25."], "members": [{"member": "BuSH [butanethiol]", "note": "BuSH → SBu* + H*, by S–H scission. In r²SCAN+rVV10 that rate is 10^4.4 s⁻¹.", "r²SCAN+rVV10": 0.9, "rev-vdW-DF2": 0.9, "optB88-vdW": 0.9}, {"member": "SiMe₃(NMe₂) [(dimethylamino)trimethylsilane]", "note": "SiMe₃(NMe₂) → C₅H₁₄NSi* + H*, by C–H scission. In r²SCAN+rVV10 that rate is 10^1.9 s⁻¹. By r²SCAN+rVV10 at 250 °C its H could return within a second, so its rate holds only if that H is carried off.", "r²SCAN+rVV10": 1.16, "rev-vdW-DF2": 1.6, "optB88-vdW": 1.59}, {"member": "aniline", "note": "aniline → NHPh* + H*, by N–H scission. In r²SCAN+rVV10 that rate is 10^3.6 s⁻¹. By r²SCAN+rVV10 at 250 °C its H could return within a second, so its rate holds only if that H is carried off.", "r²SCAN+rVV10": 0.98, "rev-vdW-DF2": 1.28, "optB88-vdW": 1.34}], "agreement": {"margin": 0.05, "all methods": {"on_each_member's_sign": {"agree": 3, "disagree": 0}, "on_each_pair's_order": {"agree": 3, "disagree": 0}}, "rev-vdW-DF2 against r²SCAN+rVV10": {"on_each_member's_sign": {"agree": 3, "disagree": 0}, "on_each_pair's_order": {"agree": 3, "disagree": 0}, "mean_difference": 0.247, "mean_absolute_difference_as_percent_of_the_mean_size": 24.3, "mean_absolute_difference_in_changes_between_members_as_percent_of_their_mean_size": 169.2}, "optB88-vdW against r²SCAN+rVV10": {"on_each_member's_sign": {"agree": 3, "disagree": 0}, "on_each_pair's_order": {"agree": 3, "disagree": 0}, "mean_difference": 0.263, "mean_absolute_difference_as_percent_of_the_mean_size": 26.0, "mean_absolute_difference_in_changes_between_members_as_percent_of_their_mean_size": 165.4}}}]}